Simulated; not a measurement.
{"formula": "Ga2TeS2", "space_group": "I4_1md", "property": "spin–orbit splittings at the band edges", "method": {"name": "r²SCAN with spin–orbit coupling", "program": "dft", "known_error": "In our tests on 11 semiconductors with no atom heavier than tellurium, r²SCAN's split-off energies were typically 5% under the measured ones (in Carrier and Wei, arXiv:cond-mat/0403409), while its gaps are usually too narrow, and its spin splittings have had only one test against measurement (Sakano et al., arXiv:1205.3005)."}, "notes": ["The bands, and so the gap, were made self-consistent with spin–orbit coupling, with no atom moved.", "Coordinates of k are in the reciprocal axes of the conventional cell.", "The remaining notes are on the crystal's structure and ground state.", "The gap in r²SCAN+rVV10 is typically 20 to 30% too narrow, by our tests.", "With spin–orbit coupling a gap in r²SCAN+rVV10 is usually too narrow, so it needn't be nearer the real one than the gap without."], "values": {"r²SCAN_gap_without_the_coupling_eV": 2.46, "r²SCAN_gap_with_the_coupling_eV": 2.35, "valence_top_at": "Γ", "conduction_bottom_at": "near k = (0.49, 0, 0.49)", "valence_spin_splitting_meV": 0, "valence_spin_splitting_coefficient_α_eV_Å": 0.05, "conduction_spin_splitting_meV": 1, "conduction_spin_splitting_coefficient_α_eV_Å": 0.13}, "structure": {"cell": {"a": 7.079, "c": 10.12}, "sites": [["Ga", "8b", 0, 0.2222, 0], ["Te", "4a", 0, 0, 0.5883], ["S", "8b", 0, 0.2578, 0.2247]], "relaxed_in": "r²SCAN+rVV10", "starting_structure": "a calculated one from the Materials Project"}, "ground_state": {"method": "r²SCAN+rVV10", "program": "dft", "energy_above_hull_meV_per_atom": 0, "magnetic_order": "none"}, "notes_on_the_results": {"notes": ["Without the coupling, neither edge is a threefold level that lies clear of the other bands, so no split-off energy is given.", "Spins at the valence edge: the band's two branches lie within 1 meV of each other. Near Γ they part by 2αk, with a linear coefficient α of 0.05 eV Å across [0 0 1] and next to nothing along it. The two branches carry next to no spin.", "Spins at the conduction edge: the band's two branches lie 1.4 meV apart. The edge lies 0.006 Å⁻¹ from the zone-boundary point k = (0.5, 0, 0.5), where time reversal makes them meet, and under 1 meV lower than the band there. Near that point they part by 2αk, with a linear coefficient α of 0.13 eV Å roughly along [3 0 1] and next to nothing across it. The spins mix Rashba's pattern with Dresselhaus's. Their component along any one axis makes up at most 88% of their squared length, with each direction of k weighted by its splitting squared. The points that are equivalent to it, or nearly, have other axes, and over them all the share is 48%."]}, "run_times": {"this_property": ["r²SCAN single point, 2 runs (10 atoms): 6 s (75 k-points) and 9 s (144 k-points) on 4 vCPUs (AMD EPYC).", "r²SCAN single point with band energies, 2 runs (10 atoms, 75 k-points): 15 s (bands at 42 k-points) and 18 s (bands at 43 k-points) on 4 vCPUs (AMD EPYC).", "r²SCAN+SOC single point with band energies (10 atoms, 75 k-points, with a search for the band edges): 71 s on 16 vCPUs (AMD EPYC).", "Together these used 22 vCPU-minutes."]}}